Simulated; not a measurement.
{"formula": "Ba2SrCaAu", "space_group": "P4/mmm", "property": "relaxed structure and formation energy", "method": {"name": "r²SCAN", "program": "dft", "known_error": "On alloys and other crystals with few anions or none in our tests, it missed measured formation enthalpies by 0.05 eV per atom and volumes by 1.5% on average. Its competing phases and elements may have used any of our builds. Put on one zero, their energies agreed within 0.13 meV per atom in nine of ten, but about one magnetic run in fifty ended in another state."}, "notes": ["A learned potential took the relaxation's first steps, and DFT finished it. No distortion of lower symmetry was looked for, except any that an order of spins or orbitals brings, so the crystal may be unstable against one.", "The values with spin–orbit coupling rest on a further run, with no atom moved. All the others leave it out.", "The hull is built from a list of measured and predicted phases of these elements, in the same method. Most of those were relaxed by a learned potential and then loosely by DFT, which in a few left the potential's cell as it was.", "In our tests the cohesive energies of 22 transition metals missed by 0.4 eV per atom on average, and a compound carries its elements' errors in proportion.", "The states at the Fermi level are averaged over about 0.1 eV.", "The formation energy is relative to bcc Ba, fcc Sr (ferromagnetic in r²SCAN, unlike the real metal; the moments lower that metal by about 8 meV per Sr atom), fcc Ca and fcc Au.", "Our list of phases has no other structure of this formula, so none was compared."], "structure": {"cell": {"a": 6.413, "c": 6.235}, "sites": [["Ba", "2e", 0, 0.5, 0.5], ["Sr", "1a", 0, 0, 0], ["Ca", "1c", 0.5, 0.5, 0], ["Au", "1b", 0, 0, 0.5]], "relaxed_in": "r²SCAN", "before_relaxation": {"source": "a calculated one from the Alexandria database", "space_group": "P4/mmm", "cell": {"a": 6.451, "c": 6.184}, "sites": [["Ba", "2e", 0, 0.5, 0.5], ["Sr", "1a", 0, 0, 0], ["Ca", "1c", 0.5, 0.5, 0], ["Au", "1b", 0, 0, 0.5]]}}, "values": {"formation_energy_eV_per_atom": -0.311, "energy_above_hull_meV_per_atom": 70, "cohesive_energy_eV_per_atom": 2.59, "band_gap_eV": 0.0, "states_at_fermi_level_per_eV_per_atom": 0.76, "unenhanced_sommerfeld_coefficient_mJ_per_K2_per_mol_of_atoms": 1.78, "density_g_per_cm3": 3.88, "volume_Å3_per_atom": 51.28, "magnetic_order": "none", "formation_energy_with_spin_orbit_eV_per_atom": -0.312, "band_gap_with_spin_orbit_eV": 0.0, "states_at_fermi_level_with_spin_orbit_per_eV_per_atom": 0.74, "dimensions_of_bonding": 3, "is_polar": false, "nearest_neighbours_Å": {"Sr–Au": 3.12, "Ba–Au": 3.21, "Ba–Ca": 4.47}, "neighbours": {"Ba": "2 Au at 3.21 Å (180° apart), 4 Sr at 4.47 Å and 4 Ca at 4.47 Å", "Sr": "2 Au at 3.12 Å (180° apart), 8 Ba at 4.47 Å and 4 Ca at 4.53 Å", "Ca": "8 Ba at 4.47 Å and 4 Sr at 4.53 Å [cuboctahedron]", "Au": "2 Sr at 3.12 Å and 4 Ba at 3.21 Å"}, "lowest_mixture_of_other_formulas": [{"formula": "SrCaAu", "space_group": "Pbca", "share_of_atoms": 0.454, "formation_energy_eV_per_atom": -0.623, "structure_is_from": "Alexandria"}, {"formula": "Ba13Sr2", "space_group": "P-1", "share_of_atoms": 0.365, "formation_energy_eV_per_atom": -0.022, "structure_is_from": "Alexandria"}, {"formula": "Ba3Au", "space_group": "P6_322", "share_of_atoms": 0.111, "formation_energy_eV_per_atom": -0.436, "structure_is_from": "our own calculations"}, {"formula": "Ca7Au3", "space_group": "Pnma", "share_of_atoms": 0.07, "formation_energy_eV_per_atom": -0.596, "structure_is_by_analogy": true}], "energy_above_that_mixture_meV_per_atom": 70}, "notes_on_the_results": {"notes": ["The Ca₇Au₃ in the mixture lies 2 meV per atom below a measured form, which is in space group Pbca (COD 1510484).", "No lower state came from starting with parallel or opposed spins."]}, "run_times": {"relaxation_and_ground_state": ["The learned potential PET-MAD, first guess at the structure, which DFT may not use (5 atoms): 9 s on 4 vCPUs (AMD EPYC).", "r²SCAN single point, 8 runs: from 8 s (5 atoms, 128 k-points, light settings) to 93 s (10 atoms, 64 k-points, spin-polarised, light settings) on 4 vCPUs (Intel Xeon), summing to 6.5 min.", "r²SCAN relaxation (5 atoms, 150 k-points, 5 steps): 26 s on 4 vCPUs (Intel Xeon).", "r²SCAN relaxation (5 atoms, 360 k-points, 4 steps): 15 s on 16 vCPUs (Intel Xeon).", "r²SCAN single point with band energies (5 atoms, 180 k-points, bands at 106 k-points): 18 s on 4 vCPUs (Intel Xeon).", "r²SCAN single point with density of states (5 atoms, 5×5×5 k-mesh, 10×10×10 k-mesh for the density of states): 26 s on 4 vCPUs (Intel Xeon).", "r²SCAN+SOC single point with density of states (5 atoms, 5×5×5 k-mesh, 10×10×10 k-mesh for the density of states): 21 s on 16 vCPUs (Intel Xeon).", "Together these used 41 vCPU-minutes."]}}